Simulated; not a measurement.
{"material": "amorphous Si₉₃Zr₇ oxide", "family": "silicate glasses and oxynitrides", "design": {"base": "Si", "second": "Zr", "second_percent": 7, "third": null, "third_percent": 0, "fourth": null, "fourth_percent": 0, "nitrogen": 0}, "nominal_atomic_percent": {"O": 66.67, "Si": 31.0, "Zr": 2.33}, "method": "One cell of this glass, which learned potentials quenched from the melt and DFT then relaxed. One cell's values scatter about the glass's. Springs kept the hot anions from pairing. So fast a quench leaves more disorder than a real glass has, and the composition may really crystallise or unmix. VASP then calculated the cells in r²SCAN+rVV10 at one k-point, without spin. A cell counts as relaxed if no force is over 0.15 eV/Å. A learned potential proposes how the ions follow a strain or a field, and directions in which it slides are pinned. That can leave one cell's modulus a fifth too high. The moduli are Voigt's averages, an upper bound. Neighbours are counted within 1.32 times the cation's usual distance to its three nearest anions, and their means are over the cations. The mean bond length averages each kind of bond's median. The formation energy is from the elements' crystals and molecules, whose runs had their own cutoff and k-meshes, with no correction. The electrons' responses are plain r²SCAN's. The spectrum is of independent electrons on a finer mesh, with the empty bands raised by HSE06's shift. Tauc's line is fitted where α is 30,000 to 100,000 per cm, and no gap is given where it ends well below the cells' lowest transitions. The index is at 633 nm, from ε∞ in a finite field, with that spectrum's dispersion.", "check_against_measurements": {"summary": "Against measurements on dense films and bulk glasses of oxides and oxynitrides, this method's mean error, and its root-mean-square error in a change, were: density 1% low and 5% (45 cases); Young's modulus 18% low and 21% (29 cases); index 1% high and 3% (34 cases); dielectric constant κ 3% low and 37% (76 cases); Tauc gap 13% low and 23% (31 cases, and 1 with no value). Over amorphous materials of all sorts, they were 1% high and 2% for 50 bond lengths, and 1% high and 13% for 53 coordination numbers. No formation energy or thermal conductivity was compared.", "properties": {"density": {"bar": "met", "least_change_taken_as_resolved": "12%"}, "Young's modulus": {"bar": "missed, with an error in a change of 21% (23% among films), against a bar of 11% and 64% for predicting no change", "least_change_taken_as_resolved": "26%"}, "refractive index": {"bar": "missed, with an error in a change of 4.1% among films, against a bar of 3.5% and 19% for predicting no change", "least_change_taken_as_resolved": "7%"}, "dielectric constant κ": {"bar": "missed, with an error in a change of 37% (45% among films), against a bar of 15% and 90% for predicting no change", "least_change_taken_as_resolved": "57%"}, "Tauc gap": {"bar": "missed, with an error in a change of 23%, against a bar of 9% and 39% for predicting no change", "least_change_taken_as_resolved": "26%"}, "mean bond length": {"bar": "missed, with an error in a change of 2.7% among films, against a bar of 2% and 22% for predicting no change", "least_change_taken_as_resolved": "4%"}, "mean coordination number": {"bar": "missed, with an error in a change of 13% (15% among films), against a bar of 10% and 69% for predicting no change", "least_change_taken_as_resolved": "17%"}}}, "atoms_in_the_cell": {"O": 66, "Si": 31, "Zr": 2}, "density_g_per_cm3": 2.349, "youngs_modulus_gpa": 67.816, "mean_coordination": 4.061, "mean_bond_length_angstrom": 1.647, "formation_energy_ev_per_atom": -2.999, "bulk_modulus_gpa": 39.839, "shear_modulus_gpa": 27.878, "failures": [], "structure_from_the_learned_potential": {"cubic_cell_side_angstrom": 11.437, "positions_angstrom": {"O": [[7.343, 0.645, 8.964], [2.502, 8.261, 0.711], [1.942, 0.937, 7.769], [0.558, 2.077, 9.629], [9.448, 10.576, 9.578], [2.457, 10.261, 3.342], [9.641, 0.604, 7.571], [3.276, 9.738, 10.07], [1.402, 9.666, 5.752], [10.84, 4.112, 10.7], [8.447, 4.099, 3.926], [5.199, 0.079, 10.407], [10.97, 8.547, 10.098], [7.825, 1.527, 3.691], [1.561, 7.73, 7.531], [7.205, 9.221, 11.06], [1.403, 5.369, 5.224], [2.606, 5.299, 7.754], [9.294, 6.396, 10.737], [8.309, 6.707, 4.402], [7.547, 0.552, 0.118], [3.616, 7.113, 4.543], [4.064, 9.64, 5.319], [3.991, 4.262, 5.768], [5.067, 6.055, 7.528], [0.062, 1.055, 5.84], [8.801, 5.717, 1.971], [10.262, 0.832, 2.897], [7.477, 6.405, 6.888], [9.463, 8.092, 0.914], [2.702, 0.824, 10.274], [0.608, 10.856, 9.417], [9.449, 1.894, 9.867], [6.954, 6.785, 0.429], [4.985, 3.402, 3.434], [6.14, 2.528, 10.32], [3.584, 3.16, 1.174], [1.221, 0.49, 1.771], [6.043, 5.53, 4.752], [10.921, 9.305, 7.576], [1.832, 2.91, 6.086], [6.655, 7.431, 9.223], [8.238, 10.549, 2.623], [2.473, 3.594, 3.596], [0.603, 5.848, 9.204], [6.751, 4.824, 9.081], [3.497, 1.236, 2.897], [3.556, 10.962, 0.969], [2.832, 7.143, 9.699], [3.626, 5.731, 1.521], [6.141, 8.062, 5.224], [4.625, 4.643, 10.708], [4.843, 7.942, 11.077], [2.612, 0.474, 5.355], [10.441, 10.826, 0.71], [0.23, 6.491, 0.237], [10.625, 5.598, 3.896], [9.273, 11.284, 5.057], [1.219, 7.133, 3.207], [4.613, 3.576, 8.316], [11.332, 7.529, 5.536], [2.006, 4.607, 11.123], [10.89, 1.986, 0.653], [4.722, 8.573, 2.91], [6.571, 3.09, 5.459], [9.165, 2.387, 5.773]], "Si": [[4.074, 4.807, 7.426], [0.456, 6.466, 4.425], [2.678, 11.432, 2.23], [5.561, 3.854, 9.652], [9.064, 5.542, 3.562], [1.589, 1.32, 6.262], [3.298, 8.272, 10.772], [3.632, 2.82, 2.736], [8.008, 2.77, 4.71], [10.487, 7.464, 11.153], [11.077, 0.629, 1.509], [3.702, 11.114, 10.806], [4.68, 8.329, 4.515], [1.898, 6.545, 8.539], [8.95, 0.611, 9.006], [8.511, 6.66, 0.722], [0.578, 5.216, 10.705], [1.447, 0.792, 9.281], [5.46, 4.064, 4.803], [0.562, 8.566, 6.58], [7.001, 6.714, 5.347], [6.54, 0.952, 10.362], [2.654, 10.333, 4.969], [10.85, 9.829, 9.119], [10.769, 2.511, 10.583], [6.557, 6.196, 8.212], [8.866, 0.27, 3.53], [6.395, 7.882, 10.771], [2.3, 4.076, 5.111], [9.911, 0.963, 6.044], [3.463, 4.6, 0.411]], "Zr": [[8.497, 10.318, 0.667], [3.086, 7.405, 2.464]]}}, "structure_relaxed_by_dft": {"cubic_cell_side_angstrom": 11.424, "positions_angstrom": {"O": [[7.337, 0.654, 8.945], [2.467, 8.271, 0.698], [1.932, 0.906, 7.752], [0.563, 2.102, 9.602], [9.425, 10.557, 9.579], [2.478, 10.227, 3.333], [9.667, 0.599, 7.581], [3.263, 9.727, 10.036], [1.415, 9.655, 5.747], [10.817, 4.113, 10.713], [8.438, 4.098, 3.94], [5.199, 0.064, 10.388], [10.968, 8.54, 10.094], [7.811, 1.532, 3.696], [1.562, 7.719, 7.522], [7.198, 9.203, 11.038], [1.403, 5.367, 5.209], [2.595, 5.284, 7.748], [9.283, 6.395, 10.712], [8.302, 6.707, 4.376], [7.544, 0.551, 0.116], [3.6, 7.135, 4.545], [4.082, 9.651, 5.312], [3.982, 4.26, 5.758], [5.061, 6.039, 7.513], [0.063, 1.063, 5.817], [8.788, 5.691, 1.955], [10.24, 0.837, 2.893], [7.477, 6.379, 6.873], [9.441, 8.078, 0.923], [2.703, 0.833, 10.262], [0.594, 10.866, 9.441], [9.442, 1.889, 9.869], [6.934, 6.765, 0.421], [4.985, 3.399, 3.428], [6.119, 2.521, 10.317], [3.581, 3.165, 1.171], [1.222, 0.469, 1.791], [6.035, 5.528, 4.739], [10.924, 9.312, 7.576], [1.841, 2.913, 6.096], [6.628, 7.414, 9.209], [8.218, 10.535, 2.624], [2.47, 3.565, 3.597], [0.589, 5.844, 9.198], [6.747, 4.804, 9.062], [3.513, 1.22, 2.882], [3.553, 10.932, 0.955], [2.828, 7.123, 9.693], [3.615, 5.747, 1.516], [6.14, 8.054, 5.23], [4.618, 4.654, 10.689], [4.827, 7.949, 11.081], [2.607, 0.483, 5.331], [10.429, 10.796, 0.718], [0.228, 6.49, 0.251], [10.62, 5.594, 3.876], [9.26, 11.27, 5.06], [1.222, 7.147, 3.204], [4.603, 3.561, 8.301], [11.316, 7.526, 5.532], [2.0, 4.603, 11.111], [10.91, 1.965, 0.645], [4.748, 8.563, 2.901], [6.558, 3.093, 5.478], [9.146, 2.381, 5.788]], "Si": [[4.062, 4.795, 7.416], [0.455, 6.468, 4.417], [2.687, 11.404, 2.223], [5.549, 3.847, 9.64], [9.057, 5.532, 3.548], [1.587, 1.321, 6.249], [3.282, 8.267, 10.753], [3.636, 2.807, 2.729], [7.993, 2.77, 4.722], [10.474, 7.463, 11.151], [11.07, 0.615, 1.514], [3.699, 11.098, 10.78], [4.689, 8.333, 4.514], [1.889, 6.533, 8.531], [8.944, 0.611, 9.002], [8.492, 6.641, 0.712], [0.57, 5.213, 10.703], [1.445, 0.805, 9.27], [5.454, 4.062, 4.8], [0.566, 8.562, 6.575], [7.003, 6.707, 5.334], [6.532, 0.949, 10.345], [2.664, 10.325, 4.964], [10.837, 9.828, 9.122], [10.764, 2.513, 10.574], [6.553, 6.178, 8.197], [8.847, 0.271, 3.533], [6.375, 7.869, 10.756], [2.294, 4.07, 5.104], [9.902, 0.961, 6.047], [3.458, 4.605, 0.409]], "Zr": [[8.481, 10.298, 0.672], [3.081, 7.432, 2.453]]}}, "run_times": ["melt and quench on the learned potential PET-MAD-S 1.6, 4 runs (99 atoms): 3,084 to 6,735 s each on 4 vCPUs (AMD EPYC, Intel Xeon).", "r²SCAN+rVV10 relaxation in VASP, 6 runs (99 to 102 atoms): 263 to 1,087 s each on 16 vCPUs (AMD EPYC, Intel Xeon).", "r²SCAN response to a field in VASP, 4 runs (99 to 102 atoms): 866 to 1,600 s each on 16 vCPUs (AMD EPYC, Intel Xeon).", "r²SCAN response to a field in VASP (again, by damped steps, as the Born charges had missed their sum rule), 3 runs (99 to 102 atoms): 1,029 to 1,509 s each on 16 vCPUs (AMD EPYC, Intel Xeon).", "r²SCAN+rVV10 force constants in VASP, 4 runs (99 to 102 atoms): 433 to 646 s each on 16 vCPUs (AMD EPYC, Intel Xeon).", "r²SCAN+rVV10 elastic constants in VASP, 6 runs (99 to 102 atoms): 667 to 1,423 s each on 16 vCPUs (AMD EPYC, Intel Xeon).", "HSE06 levels in VASP, 4 runs (99 to 102 atoms): 161 to 194 s each on 16 vCPUs (AMD EPYC, Intel Xeon).", "r²SCAN optical spectrum in VASP, 4 runs (99 to 102 atoms): 420 to 1,074 s each on 16 vCPUs (AMD EPYC, Intel Xeon).", "melt and quench on the learned potential PET-MAD-S 1.6 (with VASP's single points, to correct its pressure), 2 runs (102 atoms): 6,903 to 7,584 s each on 4 vCPUs (AMD EPYC)."]}